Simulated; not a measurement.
{"formula": "C16H30NiO6", "space_group": "P-1", "property": "orbital make-up of the electronic states", "method": {"name": "r²SCAN+rVV10, with Löwdin's projections of the states", "program": "our DFT code", "known_error": "In our tests on 61 crystals, our DFT code and VASP agreed within 0.05 eV on a centre and 1 point on a share nine times in ten, but another choice of orbitals often changes a share by 10 to 60% of itself, and typically moves a centre by 0.1 eV, or by 0.3 for an early metal's d and 0.7 for a metal's p."}, "notes": ["Our DFT code projects the states on free atoms' orbitals, made orthogonal by Löwdin's method, and our own script averages over energy, so counts and shares are approximate.", "A shell's centre is the mean energy of the middle 80% of its filled states, over all its element's atoms, and its marks are the means around their 10% and 90% points. Its count includes its share of the bonds, so a formally empty shell has one too.", "What a shell has below the lowest energy that is counted, as in the 2s bands of N, O and F, is left out, so its count can be short.", "Energies are from the valence-band top, and states are counted down to −12 eV. A shell may have gaps between its marks, so its centre is a mean and needn't be a level. Weight in a distant band can pull a mark far out, and the centre too.", "The shares of the highest filled and the lowest empty state are means over any states that are degenerate with them. Those within 0.3 eV can differ, since a flatter band nearby can outweigh that state.", "The rest of the states lies in shells that aren't named, such as most elements' outer s, or in no orbital, as between the atoms. Most metals' empty p shells aren't projected on, so their neighbours' counts and shares take in part of that weight.", "The remaining notes are on the crystal's structure and ground state.", "Without a U, the gap in r²SCAN+rVV10 of a compound with moments on an open d shell can be several times too narrow.", "r²SCAN+rVV10 can choose the wrong magnetic order, or give one to a crystal that really has none."], "caution": "The crystal's structure or ground state is in some doubt; see the notes after the results.", "values": {"filled_shells": {"Ni 3d": {"electrons_per_atom": 8.2, "centre_eV": -1.56, "lower_mark_eV": -4.6, "upper_mark_eV": -0.3}, "H 1s": {"electrons_per_atom": 0.6, "centre_eV": -5.87, "lower_mark_eV": -9.8, "upper_mark_eV": -3.7}, "C 2p": {"electrons_per_atom": 2.8, "centre_eV": -5.77, "lower_mark_eV": -8.6, "upper_mark_eV": -2.8}, "O 2p": {"electrons_per_atom": 4.7, "centre_eV": -4.83, "lower_mark_eV": -8.8, "upper_mark_eV": -1.3}}, "shares_within_0.3_eV_of_the_valence_band_top_percent": {"Ni 3d": 44, "O 2p": 35, "C 2p": 16, "H 1s": 2, "the rest": 2}, "shares_within_0.3_eV_of_the_conduction_band_bottom_percent": {"C 2p": 59, "O 2p": 26, "H 1s": 7, "Ni 3d": 3, "the rest": 4}, "shares_of_the_highest_filled_state_percent": {"O 2p": 48, "Ni 3d": 36, "C 2p": 11, "H 1s": 1, "the rest": 4}, "shares_of_the_lowest_empty_state_percent": {"C 2p": 53, "O 2p": 25, "Ni 3d": 9, "H 1s": 7, "the rest": 5}, "other_spins_edge_below_the_valence_band_top_eV": 0.16, "other_spins_edge_above_the_conduction_band_bottom_eV": 0.02, "top_and_bottom_have_opposite_spins": true}, "structure": {"cell": {"a": 5.14, "b": 9.094, "c": 9.364, "alpha": 94.22, "beta": 99.6, "gamma": 98.37}, "sites": [["Ni", "1a", 0, 0, 0], ["H", "2i", 0.0124, 0.461, 0.3721], ["H", "2i", 0.0415, 0.1073, 0.582], ["H", "2i", 0.0891, 0.3027, 0.6295], ["H", "2i", 0.0678, 0.4625, 0.8652], ["H", "2i", 0.1235, 0.8189, 0.2842], ["H", "2i", 0.3033, 0.4023, 0.4567], ["H", "2i", 0.3047, 0.5727, 1.0076], ["H", "2i", 0.317, 0.2694, 0.8796], ["H", "2i", 0.3202, 0.5311, 0.3257], ["H", "2i", 0.3425, 0.5812, 0.8243], ["H", "2i", 0.3156, 0.8718, 0.6391], ["H", "2i", 0.4147, -0.0031, 0.8572], ["H", "2i", 0.3516, 0.6862, 0.5837], ["H", "2i", 0.4819, 0.1902, 0.7494], ["H", "2i", 0.4536, 0.1629, 0.4755], ["C", "2i", 0.0409, 0.6992, 0.8886], ["C", "2i", 0.0616, 0.194, 0.6721], ["C", "2i", 0.1591, 0.3009, 0.2359], ["C", "2i", 0.2016, 0.4297, 0.353], ["C", "2i", 0.196, 0.5704, 0.8971], ["C", "2i", 0.2935, 0.1812, 0.7904], ["C", "2i", 0.3246, 0.1906, 0.2509], ["C", "2i", 0.4582, 0.7994, 0.6169], ["O", "2i", 0.105, 0.7983, 0.9961], ["O", "2i", 0.2466, 0.0392, 0.8455], ["O", "2i", 0.3078, 0.0764, 0.1596]], "relaxed_in": "r²SCAN+rVV10", "starting_structure": "a measured one from the Crystallography Open Database"}, "ground_state": {"method": "r²SCAN+rVV10", "program": "our DFT code", "energy_above_hull_meV_per_atom": 115, "magnetic_order": "ferromagnetic", "kind_of_order_is_decided_in_this_method": false}, "notes_on_the_results": {"notes": ["The remaining notes are on the crystal's structure and ground state.", "Its volume ends 6% smaller than in the measured structure from which it began. The calculation leaves out thermal and zero-point expansion.", "The magnetic order is undecided, since the lowest states are too close to rank with confidence."]}, "run_times": {"this_property": ["Our DFT code, r²SCAN+rVV10 single point with density of states (53 atoms, 45 k-points, 462-point k-mesh for the density of states, spin-polarised): 2.8 min on 16 vCPUs (AMD EPYC)."]}}